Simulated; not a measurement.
{"formula": "Be2B", "space_group": "Fm-3m", "property": "relaxed structure and ground state", "method": {"name": "optB88-vdW", "program": "VASP 6.6.1", "in_general": "The crystal is relaxed with density functional theory in VASP, a plane-wave PAW code, using optB88-vdW, a nonlocal van der Waals functional, with spin. DFT starts from a learned potential's guess (PET-MAD or PET-OMat) where that lies near the starting structure, and from the starting structure too where the guess goes far. A few collinear magnetic orders are tried wherever a moment survives, and the relaxation keeps the starting symmetry unless such an order lowers it. All this is at 0 K, for perfectly ordered crystals, without zero-point energy, spin–orbit coupling or a Hubbard U. VASP gives the energies, forces and stresses, and our own optimiser moves the atoms and the cell, with the stress corrected for the finite cutoff."}, "structure": {"cell": {"a": 4.567}, "sites": [["Be", "8c", 0.25, 0.25, 0.25], ["B", "4a", 0, 0, 0]], "relaxed_in": "optB88-vdW", "starting_structure": "a measured one from the Crystallography Open Database", "before_relaxation": {"space_group": "Fm-3m", "cell": {"a": 4.67}, "sites": [["Be", "8c", 0.25, 0.25, 0.25], ["B", "4a", 0, 0, 0]]}}, "values": {"volume_Å3_per_atom": 7.94, "density_g_per_cm3": 2.01, "formation_energy_eV_per_atom": -0.018, "band_gap_eV": 0.0, "magnetic_order": "none"}, "measured": ["Measured at an unlisted temperature: a = 4.670 Å (Wyckoff, Crystal Structures, volume 1, 1963; COD 9009052). The relaxed volume is 6.5% smaller."], "notes_on_the_results": {"notes": ["Relaxed Be₂B: space group Fm-3m, 3 atoms in the primitive cell, 7.94 Å³ per atom, 2.01 g/cm³", "Neighbours: Be has 4 B at 1.98 Å and 6 Be at 2.28 Å [BeB₄ tetrahedron]. B has 8 Be at 1.98 Å [BBe₈ cube].", "Formation energy: −0.018 eV per atom, from hcp Be (space group P6_3/mmc) and α-rhombohedral B (space group R-3m).", "Magnetism: no moments survive from a start with parallel spins.", "Band gap (optB88-vdW): none, so it is a metal. The density of states at the Fermi level, averaged over about 0.1 eV, is 0.26 per eV per atom."]}, "run_times": {"this_calculation": ["VASP, optB88-vdW single point (3 atoms, 6×6×6 k-mesh, spin-polarised, light settings): 6 s on 16 vCPUs (Intel Xeon).", "The learned potential PET-OMat, finite-difference Hessian to precondition DFT's relaxation, 2 runs (3 atoms): 9 to 10 s each on 4 vCPUs (AMD EPYC).", "VASP, optB88-vdW relaxation, 2 runs (3 atoms, 3 steps): 18 s (9×9×9 k-mesh) and 30 s (17×17×17 k-mesh) on 16 vCPUs (Intel Xeon).", "VASP, optB88-vdW single point with band energies (3 atoms, 12×12×12 k-mesh, bands at 145 k-points): 14 s on 16 vCPUs (AMD EPYC).", "Together these used 19 vCPU-minutes."]}}